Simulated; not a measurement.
{"formula": "CaMnRuO6", "space_group": "P312", "property": "plasma frequency and Fermi velocity", "method": {"name": "r²SCAN+U (U = 1.7 eV on Mn)", "program": "The DFT code and BoltzTraP2 26.3.1", "known_error": "In our tests on 28 metals, its plasma frequencies missed the measured ones by 13% in the median and were mostly too high, most of all in the magnets Fe and FeSn, at 1.7 and 2.6 times the measured."}, "notes": ["BoltzTraP2 interpolated the bands from 1652 irreducible k-points. The sums over the Fermi surface are at 300 K, without spin–orbit coupling. The plasma frequency is Drude's, unscreened. All electrons are taken to have one mean free path λ, which isn't calculated. Correlations that make electrons heavier are left out.", "These figures depend on the U, and this method can leave a real Mott insulator metallic.", "These are the figures of the magnetic order that is given, and can change much with that order.", "The remaining notes are on the crystal's structure and ground state.", "r²SCAN+U can choose the wrong magnetic order, or give one to a crystal that really has none."], "caution": "The crystal's structure or ground state is in some doubt; see the notes after the results.", "values": {"plasma_frequency_eV": 0.73, "rms_fermi_velocity_1e5_m_per_s": 0.7, "resistivity_times_mean_free_path_1e-16_ohm_m2": 69.5, "lowest_plasma_frequency_eV": 0.59, "highest_plasma_frequency_eV": 0.95, "resistivity_times_mean_free_path_along_best_axis_1e-16_ohm_m2": 43.9, "resistivity_times_mean_free_path_along_worst_axis_1e-16_ohm_m2": 97.9, "spin_polarisation_of_current_percent": -100}, "structure": {"cell": {"a": 5.021, "c": 4.993}, "sites": [["Ca", "1a", 0, 0, 0], ["Mn", "1d", "1/3", "2/3", 0.5], ["Ru", "1f", "2/3", "1/3", 0.5], ["O", "6l", 0.0036, 0.3747, 0.7088]], "relaxed_in": "r²SCAN+U (U = 1.7 eV on Mn)", "starting_structure": "a calculated one from the Alexandria database"}, "ground_state": {"method": "r²SCAN+U", "program": "dft", "energy_above_hull_meV_per_atom": 35, "magnetic_order": "ferrimagnetic", "kind_of_order_is_decided_in_this_method": false}, "notes_on_the_results": {"notes": ["The plasma frequency is 0.59 eV in the ab plane and 0.95 along c, with a root mean square of 0.73.", "The resistivity times λ is 97.9 × 10⁻¹⁶ Ω m² in the ab plane and 43.9 along c, with a harmonic mean of 69.5.", "The mean plasma frequency is 0.00 eV for the majority spin and 0.73 eV for the minority spin, which add in squares. In these sums the two spins have 0.00 and 0.50 states per eV and atom. With one relaxation time, the current's spin polarisation is 100%, in favour of the minority spin.", "The remaining notes are on the crystal's structure and ground state.", "The magnetic order is undecided, since the lowest states are too close to rank with confidence.", "The Ru ions lie on a symmetry axis and, by a rough count from the net moment, may have their d level partly filled. Uniform strains that split it led to no clearly lower state, but no run started from a Jahn–Teller distortion that alternates from ion to ion. So r²SCAN+U could have missed a gap that needs such a distortion, or an order of the orbitals or charges.", "The crystal comes out as a metal with its U, which suits insulators: a U favours moments, and an order of charges or orbitals that would open a gap can be missed.", "The ground state leaves out spin–orbit coupling, which is strong on Ru, and can change or remove the moments, and with them the order and any gap."]}, "run_times": {"this_property": ["r²SCAN+U single point with band energies, 8 runs (9 atoms, 10×10×10 k-mesh, spin-polarised): from 19 s (bands at 231 k-points) to 60 s (bands at 826 k-points) on 16 vCPUs (AMD EPYC), summing to 4.4 min.", "BoltzTraP2, band interpolation and Boltzmann transport, 4 runs (9 atoms, 3 bands): from 3 s (100 irreducible k-points) to 19 s (1,652 irreducible k-points) on 4 vCPUs (AMD EPYC), summing to 31 s.", "Together these used 72 vCPU-minutes."]}}